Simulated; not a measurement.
{"formula": "Co4Zn9", "space_group": "I-43m", "property": "magnetocrystalline anisotropy and orbital moments", "method": {"name": "r²SCAN with spin–orbit coupling, by second variation with a local stand-in for r²SCAN's exchange–correlation kernel in the spins' response", "program": "dft", "known_error": "We haven't tested its orbital moments against measurements."}, "notes": ["Orbital moments are means over a site's atoms, within atomic spheres, in second variation, and positive where parallel to the atom's spin.", "The finest k-mesh has 125 points, with 185 empty bands and a smearing of 0.1 eV.", "An element's sites are numbered as they come in the structure.", "The remaining notes are on the crystal's structure and ground state.", "r²SCAN puts the magnetic metals Cr, Fe and Co too low in energy beside many of their compounds, so one that has been made can seem unstable, most of all where that element is among its competing phases.", "r²SCAN can give a metal moments that are too large, or that the real one lacks, and can choose the wrong order."], "values": {"anisotropy_constant_MJ_per_m3": null, "spin_magnetisation_T": 0.42, "orbital_moments_μB": {"spins along a": {"Co1": 0.083, "Co2": 0.061}}}, "structure": {"cell": {"a": 8.78}, "sites": [["Co", "8c", 0.0958, 0.0958, 0.0958], ["Co", "8c", 0.3335, 0.3335, 0.3335], ["Zn", "12e", 0.3549, 0, 0], ["Zn", "24g", 0.2018, 0.2018, 0.5541]], "relaxed_in": "r²SCAN", "starting_structure": "a guess, made by putting other elements into another crystal's structure, and relaxing or resizing it with learned potentials"}, "ground_state": {"method": "r²SCAN", "program": "dft", "energy_above_hull_meV_per_atom": 21, "magnetic_order": "ferromagnetic"}, "notes_on_the_results": {"notes": ["Spin–orbit coupling is added to the collinear state by second variation. In r²SCAN the spin moments within atomic spheres are Co1 1.81, Co2 1.48 μB.", "The crystal and its order are cubic, so to second order in the coupling no direction is favoured. The fourth-order constant that is left isn't calculated. In a metal it is usually some hundredths of a MJ/m³, but can be much more where an atom has a large orbital moment."]}, "run_times": {"this_property": ["r²SCAN single point with force-theorem magnetic anisotropy (26 atoms, 5×5×5 k-mesh, spin-polarised): 2.5 min on 16 vCPUs (Intel Xeon)."]}}